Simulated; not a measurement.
{"formula": "BiCuO3", "space_group": "Pnma", "property": "electronic permittivity and Born charges", "method": {"name": "HSE06 perturbation theory, with the ions held, on the structure from r²SCAN", "program": "dft", "known_error": "In our tests of HSE06 on 19 crystals without moments, the electronic permittivity was typically 2% from the measured one, and at worst 35% too low."}, "notes": ["Those differ slightly, which adds to the error of any difference between the runs, and can by itself fail a check.", "The indices and the reflectance, at normal incidence, hold well below the gap and above the vibrations, and the polarisability is by Clausius and Mossotti's relation. A single permittivity is a mean over directions, and the single index and the reflectance follow from the mean electronic permittivity. The principal indices are listed lowest first, and the birefringence is their spread.", "Tensors have x along a and y in the plane of a and b, and a Born tensor is that of the atom at its site's listed position, with a row for each direction of the field. An element's sites are numbered in the structure's order.", "The structure's stability wasn't tested in HSE06.", "The values leave out spin–orbit coupling.", "The remaining notes are on the crystal's structure and ground state.", "r²SCAN binds monovalent Cu in oxides too weakly against divalent Cu and the metal, by about 0.1 eV for each Cu atom in our test against measurement. So it makes Cu₂O unstable against CuO and Cu, though the real one is stable.", "r²SCAN puts Cu's and Ag's filled d levels too high, so such a compound's gap is typically 0.8 to 1.5 eV too narrow, and can close."], "caution": "Some of these results are doubtful; see the notes after them.", "values": {"electronic_permittivity": 6.52, "refractive_index": 2.55, "principal_refractive_indices": [2.337, 2.612, 2.699], "birefringence": 0.361, "reflectance_below_the_gap": 0.191, "electronic_polarisability_Å3_per_formula_unit": 11.2, "electronic_permittivity_tensor": [[6.82, 0, 0], [0, 7.28, 0], [0, 0, 5.46]], "born_charges_e": [{"site": "Bi", "mean": 4.33, "tensor": [[3.89, 0, -2.25], [0, 4.73, 0], [-1.48, 0, 4.35]]}, {"site": "Cu", "mean": 1.72, "tensor": [[2.26, -0.19, -0.71], [-0.39, 1.84, -0.57], [-0.58, 0.29, 1.06]]}, {"site": "O1", "mean": -1.77, "tensor": [[-1.64, 0, 0.12], [0, -2.68, 0], [0.17, 0, -0.99]]}, {"site": "O2", "mean": -2.14, "tensor": [[-2.26, 0.3, 1.0], [-0.51, -1.95, -1.06], [-0.02, -0.97, -2.21]]}]}, "structure": {"cell": {"a": 8.892, "b": 6.124, "c": 5.299}, "sites": [["Bi", "4c", 0.1832, 0.25, 0.5123], ["Cu", "4a", 0, 0, 0], ["O", "4c", 0.4266, 0.25, 0.6507], ["O", "8d", 0.1701, 0.4963, 0.8163]], "relaxed_in": "r²SCAN", "starting_structure": "a calculated one from the Alexandria database"}, "ground_state": {"method": "r²SCAN", "program": "dft", "energy_above_hull_meV_per_atom": 28, "magnetic_order": "none"}, "notes_on_the_results": {"notes": ["The field's k-mesh was a little too coarse. So HSE06's response is corrected by two thirds of the change that r²SCAN shows from that mesh to a converged one, since HSE06's electronic permittivity changed by about that share in our tests. Uncorrected, the mean electronic permittivity is 6.34.", "Where the gap without exact exchange is narrow or closed, as it is here, HSE06's electronic permittivity can be far off. In our test on PbS, as HSE06 relaxed it, it was 24% too low.", "The remaining notes are on the crystal's structure and ground state.", "The crystal's relaxation moved far from the starting structure."]}, "run_times": {"this_property": ["HSE06 single point (20 atoms, 36 k-points): 31 s on 16 vCPUs (AMD EPYC).", "HSE06 DFPT permittivity and Born charges with their ground state (20 atoms, 36 k-points): 25 min on 32 vCPUs (AMD EPYC).", "r²SCAN DFPT permittivity and Born charges with their ground state (20 atoms, 36 k-points): 2.4 min on 16 vCPUs (AMD EPYC).", "r²SCAN DFPT permittivity and Born charges with their ground state (20 atoms, 90 k-points, further k-points of its own for the field's response): 30 s on 16 vCPUs (AMD EPYC).", "Together these used 14 vCPU-hours."]}}